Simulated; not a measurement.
{"formula": "RbMnSb", "space_group": "P4/nmm", "property": "orbital make-up of the electronic states", "method": {"name": "r²SCAN+rVV10, with Löwdin's projections of the states", "program": "our DFT code", "known_error": "In our tests on 61 crystals, our DFT code and VASP agreed within 0.05 eV on a centre and 1 point on a share nine times in ten, but another choice of orbitals often changes a share by 10 to 60% of itself, and typically moves a centre by 0.1 eV, or by 0.3 for an early metal's d and 0.7 for a metal's p."}, "notes": ["Our DFT code projects the states on free atoms' orbitals, made orthogonal by Löwdin's method, and our own script averages over energy, so counts and shares are approximate.", "A shell's centre is the mean energy of the middle 80% of its filled states, over all its element's atoms, and its marks are the means around their 10% and 90% points. Its count includes its share of the bonds, so a formally empty shell has one too.", "Energies are from the valence-band top, and states are counted down to −12 eV, or −17 for Rb 4p, Sb 5s and Sb 5p. A shell may have gaps between its marks, so its centre is a mean and needn't be a level. Weight in a distant band can pull a mark far out, and the centre too.", "The shares of the highest filled and the lowest empty state are means over any states that are degenerate with them. Those within 0.3 eV can differ, since a flatter band nearby can outweigh that state.", "The rest of the states lies in shells that aren't named, such as most elements' outer s, or in no orbital, as between the atoms. At the lowest empty state it is so large that the named shells are a poor description. Most metals' empty p shells aren't projected on, so their neighbours' counts and shares take in part of that weight.", "These states are calculated without spin–orbit coupling, which would split Rb 4p and Sb 5p.", "The remaining notes are on the crystal's structure and ground state.", "Without a U, the gap in r²SCAN+rVV10 of a compound with moments on an open d shell can be several times too narrow.", "With spin–orbit coupling a gap in r²SCAN+rVV10 is usually too narrow, so it needn't be nearer the real one than the gap without.", "r²SCAN+rVV10 can choose the wrong magnetic order, or give one to a crystal that really has none."], "values": {"filled_shells": {"Rb 4p": {"electrons_per_atom": 6.0, "centre_eV": -12.14, "lower_mark_eV": -12.3, "upper_mark_eV": -12.0}, "Mn 3d": {"electrons_per_atom": 5.4, "centre_eV": -3.16, "lower_mark_eV": -3.8, "upper_mark_eV": -1.3}, "Sb 5s": {"electrons_per_atom": 1.7, "centre_eV": -8.84, "lower_mark_eV": -9.4, "upper_mark_eV": -6.3}, "Sb 5p": {"electrons_per_atom": 4.6, "centre_eV": -1.88, "lower_mark_eV": -3.8, "upper_mark_eV": -0.5}}, "shares_within_0.3_eV_of_the_valence_band_top_percent": {"Sb 5p": 64, "Mn 3d": 29, "the rest": 7}, "shares_within_0.3_eV_of_the_conduction_band_bottom_percent": {"Mn 3d": 67, "Sb 5p": 3, "the rest": 30}, "shares_of_the_highest_filled_state_percent": {"Sb 5p": 61, "Mn 3d": 35, "the rest": 4}, "shares_of_the_lowest_empty_state_percent": {"Mn 3d": 29, "Sb 5s": 9, "Sb 5p": 1, "the rest": 61}}, "structure": {"origin_choice": 2, "cell": {"a": 4.694, "c": 8.447}, "sites": [["Rb", "2c", 0.25, 0.25, 0.3524], ["Mn", "2a", 0.75, 0.25, 0], ["Sb", "2c", 0.25, 0.25, 0.8187]], "relaxed_in": "r²SCAN+rVV10", "starting_structure": "a measured one from the Crystallography Open Database"}, "ground_state": {"method": "r²SCAN+rVV10", "program": "our DFT code", "energy_above_hull_meV_per_atom": 0, "magnetic_order": "antiferromagnetic"}, "notes_on_the_results": {"notes": ["The highest energy at which Rb 4p holds most of the states is −11.98 eV, and the next band begins 2.20 eV above that."]}, "run_times": {"this_property": ["Our DFT code, r²SCAN+rVV10 single point with density of states (12 atoms, 108 k-points, 576-point k-mesh for the density of states, spin-polarised): 29 s on 16 vCPUs (AMD EPYC)."]}}